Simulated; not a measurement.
{"subject": "A step of wet etching: the Si–O bond of SiF₃–OSiH₃, attacked in water by HF, with 1 further water molecule", "context": "The cluster is a free molecule that stands for one site of SiO₂, with no lattice to hold it. The etchant is met in dilute HF. Clusters and etchants are crossed systematically, so this needn't be a workable etch, and one step's rate isn't a film's etch rate.", "cluster_smiles": "F[Si:1](F)(F)[O:2][SiH3]", "etchant_smiles": "[FH:3]", "numbered_atoms": "1 is the centre, 2 leaves it, and 3 or an atom like it attacks. Protons on N, O, S and halogens are free to move, so the names are of the starting forms.", "total_charge": 0, "method": {"search": "A learned potential (OrbMol-v2), with a correction for the solvent that we fitted to DFT, searched at random for the complexes, intermediates and saddles, with protons passing directly or by way of the other molecules. It kept only paths on which the named etchant breaks the named bond, though a water may bind the centre too, and which leave the cluster's other bonds whole. So an attack by another of the molecules, on another bond or on a capping group may be faster. Most of that search ran on a quicker network that we taught to copy the potential, which then refined the lowest. All structures are closed shells, so no path by way of radicals, or of the solid's own electrons and holes, was searched.", "structures_and_vibrations": "B3LYP-D4 in PySCF, in a C-PCM continuum of water with SMD's radii (but at least 2 Å for metals), then converged the lowest candidates, followed each saddle downhill to both its ends by relaxations in short steps, and gave the vibrations, by differences of its forces. Its basis is def2-SVP on H to F, and def2-TZVP on heavier atoms without the main groups' f functions, with diffuse functions on N, chalcogens and halogens. Every structure, vibration and energy here is from DFT or beyond. ", "energies": "Final energies are single points by PySCF, in the def2-TZVPD basis with density fitting, in SMD's continuum of water at 25 °C, with SMD18's radii for Br and I and at least 2 Å for each metal. Elements past Kr have def2's scalar-relativistic core potentials, and there is no other relativity, no spin–orbit coupling and no counterpoise correction. The second continuum is C-PCM, with 1.2 times the van der Waals radii (1.32 Å for H, and at least 2.4 Å for metals) and no surface tensions. The values in a vacuum are on the same structures. There most ions with two or more negative charges don't bind their last electrons, which only the basis holds in. CCSD(T) is a composite estimate of its basis limit in a vacuum, with ωB97M-V's solvation energy added: Hartree–Fock in quadruple zeta, MP2's correlation extrapolated from triple and quadruple zeta (both by PySCF), and Psi4's DLPNO-CCSD(T) less its local MP2 in triple zeta, with its normal cut-offs, but for a tight one on pairs and looser ones on triples. The bases are jun-cc-pV(n+d)Z for H, B to F and Al to Cl, cc-pwCVnZ for the d block, and aug-cc-pwCVnZ less its highest diffuse shell for the heavier p block, with core potentials from Cu on. The d block's outer cores and the heavier p block's d shells are correlated, and other cores are frozen. On 14 small reactions of ours, the local approximation was 0.014 eV (0.6% of their mean size) from canonical CCSD(T) on average, and at most 0.04 eV (3%), and bound every complex a little too weakly.", "charges_and_bond_orders": "Charges, Wiberg's bond orders (both in intrinsic atomic orbitals) and frontier levels are ωB97M-V's in SMD. Atoms are numbered by their lines in that point's own structure, and angles are in degrees.", "free_energies": "A free energy adds to each method's energy the zero-point and thermal terms of a rigid rotor and harmonic oscillator, with Grimme's free-rotor entropy for soft modes, at 1 mol/L. Each state is the lowest arrangement that was found for it, with no symmetry number or entropy of conformers, so values are for one bond. Changes of conformer and of hydrogen bonds, the moves of protons away from an intermediate's centre or within the reactants' and products' complexes, and a metal's uptake of water are all taken to be fast.", "barriers_and_rates": "The barrier is the largest rise in free energy along the path, from the separate reactants, their complex, or any intermediate that is reached before that rise's top. B3LYP-D4, with estimated thermal terms, judges which minima off the path are so reached. But where such a minimum seemed deep enough to raise the barrier, and its way in lay within about 30 kJ/mol of that top, ωB97M-V at 25 °C settles it for all methods. Every method's barrier is along the path that is lowest by ωB97M-V, which needn't be its own lowest. Rates are Eyring's, with no tunnelling or recrossing. The continuum is that of pure water at 25 °C at every temperature, which is a rough stand-in for a hot or concentrated bath, and its own entropy is counted in the energy. Bringing molecules together costs a gas's entropy here, so a barrier from the separate reactants probably grows too fast with temperature, by roughly 15 kJ/mol in 100 K, and these rates give no reliable activation energy."}, "known_errors": "These calculations missed their check against measurements, in every method. On 31 measured rates of molecules in water, ωB97M-V's barriers are 13 kJ/mol (17%) off on average, which is over a hundredfold in rate. It orders 49 of 53 clearly different pairs of molecules' rates rightly, but its differences are about as far off as the measured ones are large. Against 19 etch rates of Si, Ge and their compounds, each taken as one site's barrier, it's 27 kJ/mol (30%) off, and orders only 16 of 21 clear pairs rightly, so it doesn't predict selectivities. Its 22 activation energies are 30 kJ/mol (51%) too low on average. No molecule tested an oxidation, fluoride's attack on Si, or any bond of Si or Ge but Si–O, and nothing tested HfO₂, ZrO₂, a low-k film or any III–V compound but AlN. For Si–O bonds, ωB97M-V's barriers are 13 kJ/mol (19%) too high on average for four methylsiloxanes with H₃O⁺ and OH⁻, but 30 (30%) too low against six etch rates of silica. In our own tests, three new searches in place of the one, with an earlier and less thorough way of following them up, moved 102 barriers by 4 kJ/mol (6%) on average, 13 of them by over 10, and by at most 26. Converging and vibrating the structures again in a triple-zeta basis on every atom moved 21 smaller cases' barriers by 1.2 kJ/mol (1.4%) on average, and by at most 4. The forces leave out the grid's response. Adding it, on a finer grid, moved 34 structures' free energies by 0.3 kJ/mol on average (0.4% of a typical barrier), and by at most 3.", "separate_reactants": {"about": "The zero of every level is the cluster alone at 1 mol/L, and the etchant together with its waters at 1 mol/L, each in the continuum.", "cluster": {"centre": "Si2", "centre's_charge": 2.16, "centre's_neighbours": [{"atoms": "Si2–O5", "group": "O(Si), which leaves", "length_ang": 1.569, "bond_order": 0.81, "charge": -1.02, "hydrogen_bonds_accepted": 0}, {"atoms": "Si2–F1", "group": "F", "length_ang": 1.585, "bond_order": 0.66, "charge": -0.57, "hydrogen_bonds_accepted": 0, "angle_from_the_leaving_atom": 112}, {"atoms": "Si2–F3", "group": "F", "length_ang": 1.586, "bond_order": 0.66, "charge": -0.57, "hydrogen_bonds_accepted": 0, "angle_from_the_leaving_atom": 112}, {"atoms": "Si2–F4", "group": "F", "length_ang": 1.586, "bond_order": 0.66, "charge": -0.57, "hydrogen_bonds_accepted": 0, "angle_from_the_leaving_atom": 112}], "highest_filled_eV": -11.712, "lowest_empty_eV": 0.612}, "etchant_with_its_waters": {"molecules": "HF + H₂O", "highest_filled_eV": -12.33}}, "mechanism": "associative: the centre takes a new group, and the bond breaks afterwards", "lowest_path_found": [{"point": "the reactants' complex", "molecules": "Si₂H₃OF₃ + HF + H₂O", "free_energy_at_25_C_kJ_per_mol": {"ωB97M-V": 19.9, "PBE0-D3(BJ)": 22.9, "r²SCAN-D4": 17.1, "LC-ωPBE-D3(BJ)": 24.1, "CCSD(T)": 23.4, "ωB97M-V in C-PCM": 24.6}, "energy_without_thermal_terms_by_ωB97M-V_kJ_per_mol": -21.6, "centre": "Si2", "centre's_charge": 2.13, "centre's_neighbours": [{"atoms": "Si2–O5", "group": "O(Si), which leaves", "length_ang": 1.577, "bond_order": 0.8, "charge": -1.02, "hydrogen_bonds_accepted": 0}, {"atoms": "Si2–F1", "group": "F", "length_ang": 1.585, "bond_order": 0.66, "charge": -0.57, "hydrogen_bonds_accepted": 0, "angle_from_the_leaving_atom": 114}, {"atoms": "Si2–F3", "group": "F", "length_ang": 1.591, "bond_order": 0.65, "charge": -0.57, "hydrogen_bonds_accepted": 0, "angle_from_the_leaving_atom": 109}, {"atoms": "Si2–F4", "group": "F", "length_ang": 1.585, "bond_order": 0.66, "charge": -0.57, "hydrogen_bonds_accepted": 0, "angle_from_the_leaving_atom": 114}]}, {"point": "saddle 1", "what": "Between the two ends of its descents, Si2–F7 forms and H12 moves from F7 to O8.", "unstable_mode_per_cm": "252i", "that_mode_mostly_changes": ["Si2–F7", "O8–H12", "F7–H12"], "free_energy_at_25_C_kJ_per_mol": {"ωB97M-V": 32.1, "PBE0-D3(BJ)": 36.1, "r²SCAN-D4": 25.8, "LC-ωPBE-D3(BJ)": 35.9, "CCSD(T)": 43.9, "ωB97M-V in C-PCM": 44.4}, "energy_without_thermal_terms_by_ωB97M-V_kJ_per_mol": -13.5, "centre": "Si2", "centre's_charge": 2.08, "centre's_neighbours": [{"atoms": "Si2–O5", "group": "O(Si), which leaves", "length_ang": 1.603, "bond_order": 0.76, "charge": -1.02, "hydrogen_bonds_accepted": 0}, {"atoms": "Si2–F1", "group": "F", "length_ang": 1.6, "bond_order": 0.64, "charge": -0.58, "hydrogen_bonds_accepted": 0, "angle_from_the_leaving_atom": 119}, {"atoms": "Si2–F3", "group": "F", "length_ang": 1.598, "bond_order": 0.64, "charge": -0.58, "hydrogen_bonds_accepted": 0, "angle_from_the_leaving_atom": 119}, {"atoms": "Si2–F4", "group": "F", "length_ang": 1.626, "bond_order": 0.59, "charge": -0.61, "hydrogen_bonds_accepted": 0, "angle_from_the_leaving_atom": 100}, {"atoms": "Si2–F7", "group": "F", "length_ang": 2.144, "bond_order": 0.23, "charge": -0.54, "hydrogen_bonds_accepted": 1, "angle_from_the_leaving_atom": 84}], "other_changing_bonds": [{"atoms": "F7–H12", "length_ang": 1.135, "bond_order": 0.41}, {"atoms": "O8–H12", "length_ang": 1.213, "bond_order": 0.41}]}, {"point": "intermediate 1", "what": "an adduct", "molecules": "Si₂H₃OF₄⁻ + H₃O⁺", "free_energy_at_25_C_kJ_per_mol": {"ωB97M-V": 28.2, "PBE0-D3(BJ)": 32.7, "r²SCAN-D4": 22.7, "LC-ωPBE-D3(BJ)": 30.4, "CCSD(T)": 38.6, "ωB97M-V in C-PCM": 46.6}, "energy_without_thermal_terms_by_ωB97M-V_kJ_per_mol": -28.2, "centre": "Si2", "centre's_charge": 2.06, "centre's_neighbours": [{"atoms": "Si2–O5", "group": "O(Si), which leaves", "length_ang": 1.695, "bond_order": 0.61, "charge": -0.96, "hydrogen_bonds_accepted": 1}, {"atoms": "Si2–F1", "group": "F", "length_ang": 1.629, "bond_order": 0.61, "charge": -0.6, "hydrogen_bonds_accepted": 0, "angle_from_the_leaving_atom": 120}, {"atoms": "Si2–F3", "group": "F", "length_ang": 1.674, "bond_order": 0.54, "charge": -0.64, "hydrogen_bonds_accepted": 0, "angle_from_the_leaving_atom": 90}, {"atoms": "Si2–F4", "group": "F", "length_ang": 1.69, "bond_order": 0.52, "charge": -0.63, "hydrogen_bonds_accepted": 0, "angle_from_the_leaving_atom": 90}, {"atoms": "Si2–F7", "group": "F", "length_ang": 1.63, "bond_order": 0.61, "charge": -0.6, "hydrogen_bonds_accepted": 0, "angle_from_the_leaving_atom": 121}]}, {"point": "saddle 2", "what": "Between the two ends of its descents, H14 moves from O8 to O5.", "unstable_mode_per_cm": "263i", "that_mode_mostly_changes": ["O5–H14"], "free_energy_at_25_C_kJ_per_mol": {"ωB97M-V": 58.4, "PBE0-D3(BJ)": 66.2, "r²SCAN-D4": 55.9, "LC-ωPBE-D3(BJ)": 63.7, "CCSD(T)": 68.1, "ωB97M-V in C-PCM": 82.8}, "energy_without_thermal_terms_by_ωB97M-V_kJ_per_mol": 6.6, "centre": "Si2", "centre's_charge": 2.06, "centre's_neighbours": [{"atoms": "Si2–O5", "group": "O(Si), which leaves", "length_ang": 1.706, "bond_order": 0.61, "charge": -1.04, "hydrogen_bonds_accepted": 1}, {"atoms": "Si2–F1", "group": "F", "length_ang": 1.633, "bond_order": 0.59, "charge": -0.6, "hydrogen_bonds_accepted": 0, "angle_from_the_leaving_atom": 93}, {"atoms": "Si2–F3", "group": "F", "length_ang": 1.68, "bond_order": 0.55, "charge": -0.63, "hydrogen_bonds_accepted": 0, "angle_from_the_leaving_atom": 174}, {"atoms": "Si2–F4", "group": "F", "length_ang": 1.665, "bond_order": 0.55, "charge": -0.58, "hydrogen_bonds_accepted": 1, "angle_from_the_leaving_atom": 87}, {"atoms": "Si2–F7", "group": "F", "length_ang": 1.639, "bond_order": 0.59, "charge": -0.6, "hydrogen_bonds_accepted": 0, "angle_from_the_leaving_atom": 93}], "other_changing_bonds": [{"atoms": "O5–H14", "length_ang": 2.077, "bond_order": 0}]}, {"point": "intermediate 2", "what": "an adduct", "molecules": "Si₂H₄OF₄ + H₂O", "free_energy_at_25_C_kJ_per_mol": {"ωB97M-V": 21.2, "PBE0-D3(BJ)": 24.9, "r²SCAN-D4": 16.4, "LC-ωPBE-D3(BJ)": 24.0, "CCSD(T)": 27.8, "ωB97M-V in C-PCM": 27.0}, "energy_without_thermal_terms_by_ωB97M-V_kJ_per_mol": -29.9, "centre": "Si2", "centre's_charge": 2.1, "centre's_neighbours": [{"atoms": "Si2–O5", "group": "OH(Si), which leaves", "length_ang": 1.853, "bond_order": 0.43, "charge": -0.85, "hydrogen_bonds_accepted": 0}, {"atoms": "Si2–F1", "group": "F", "length_ang": 1.614, "bond_order": 0.62, "charge": -0.59, "hydrogen_bonds_accepted": 0, "angle_from_the_leaving_atom": 88}, {"atoms": "Si2–F3", "group": "F", "length_ang": 1.622, "bond_order": 0.6, "charge": -0.58, "hydrogen_bonds_accepted": 0, "angle_from_the_leaving_atom": 86}, {"atoms": "Si2–F4", "group": "F", "length_ang": 1.65, "bond_order": 0.58, "charge": -0.62, "hydrogen_bonds_accepted": 0, "angle_from_the_leaving_atom": 178}, {"atoms": "Si2–F7", "group": "F", "length_ang": 1.613, "bond_order": 0.62, "charge": -0.59, "hydrogen_bonds_accepted": 0, "angle_from_the_leaving_atom": 88}], "imaginary_modes_counted_as_real_per_cm": ["126i"]}, {"point": "held point 1", "what": "No lower saddle was found for this part, in which Si2–O5 breaks. In its place this is the structure relaxed with Si2–O5 held apart, from which DFT falls to the bonded side when it's let go.", "force_left_on_that_bond_eV_per_ang": 0.09, "free_energy_at_25_C_kJ_per_mol": {"ωB97M-V": 35.5, "PBE0-D3(BJ)": 38.6, "r²SCAN-D4": 31.4, "LC-ωPBE-D3(BJ)": 42.2, "CCSD(T)": 35.2, "ωB97M-V in C-PCM": 40.4}, "energy_without_thermal_terms_by_ωB97M-V_kJ_per_mol": -3.2, "centre": "Si2", "centre's_charge": 2.21, "centre's_neighbours": [{"atoms": "Si2–O5", "group": "OH(Si), which leaves", "length_ang": 3.367, "bond_order": 0, "charge": -0.93, "hydrogen_bonds_accepted": 0}, {"atoms": "Si2–F1", "group": "F", "length_ang": 1.571, "bond_order": 0.68, "charge": -0.56, "hydrogen_bonds_accepted": 0, "angle_from_the_leaving_atom": 70}, {"atoms": "Si2–F3", "group": "F", "length_ang": 1.571, "bond_order": 0.68, "charge": -0.55, "hydrogen_bonds_accepted": 0, "angle_from_the_leaving_atom": 71}, {"atoms": "Si2–F4", "group": "F", "length_ang": 1.574, "bond_order": 0.68, "charge": -0.56, "hydrogen_bonds_accepted": 0, "angle_from_the_leaving_atom": 179}, {"atoms": "Si2–F7", "group": "F", "length_ang": 1.571, "bond_order": 0.68, "charge": -0.55, "hydrogen_bonds_accepted": 0, "angle_from_the_leaving_atom": 73}], "other_imaginary_modes_counted_as_real_per_cm": ["55i"]}, {"point": "the products' complex", "molecules": "SiH₂OF₄ + SiH₄O", "free_energy_at_25_C_kJ_per_mol": {"ωB97M-V": 20.6, "PBE0-D3(BJ)": 24.6, "r²SCAN-D4": 16.9, "LC-ωPBE-D3(BJ)": 24.5, "CCSD(T)": 25.7, "ωB97M-V in C-PCM": 26.9}, "energy_without_thermal_terms_by_ωB97M-V_kJ_per_mol": -30.7, "centre": "Si2", "centre's_charge": 2.11, "centre's_neighbours": [{"atoms": "Si2–O5", "group": "OH(Si), which leaves", "length_ang": 3.741, "bond_order": 0, "charge": -0.86, "hydrogen_bonds_accepted": 1}, {"atoms": "Si2–F1", "group": "F", "length_ang": 1.614, "bond_order": 0.62, "charge": -0.59, "hydrogen_bonds_accepted": 0}, {"atoms": "Si2–F3", "group": "F", "length_ang": 1.647, "bond_order": 0.58, "charge": -0.62, "hydrogen_bonds_accepted": 0}, {"atoms": "Si2–F4", "group": "F", "length_ang": 1.615, "bond_order": 0.61, "charge": -0.58, "hydrogen_bonds_accepted": 0}, {"atoms": "Si2–F7", "group": "F", "length_ang": 1.613, "bond_order": 0.62, "charge": -0.59, "hydrogen_bonds_accepted": 0}, {"atoms": "Si2–O8", "group": "OH₂", "length_ang": 1.868, "bond_order": 0.42, "charge": -0.7, "hydrogen_bonds_accepted": 0}], "imaginary_modes_counted_as_real_per_cm": ["15i"]}], "barrier": {"at_25_C_kJ_per_mol": {"ωB97M-V": 58.4, "PBE0-D3(BJ)": 66.2, "r²SCAN-D4": 55.9, "LC-ωPBE-D3(BJ)": 63.7, "CCSD(T)": 68.1, "ωB97M-V in C-PCM": 82.8}, "range_over_the_methods_kJ_per_mol": 26.9, "that_range_as_percent_of_ωB97M-V's_barrier": 46, "by_ωB97M-V_it_runs": "from the separate reactants to saddle 2", "its_parts_by_ωB97M-V_kJ_per_mol": {"energy_in_a_vacuum": 138.9, "the_continuum": -132.3, "zero_point_energy": 9.5, "thermal_enthalpy": 0.1, "minus_T_times_entropy": 42.2}, "the_same_rise_by_the_structures'_B3LYP-D4_kJ_per_mol": 71.6}, "rates": [{"celsius": 25, "barrier_by_ωB97M-V_kJ_per_mol": 58.4, "log10_of_the_rate_per_second_with_1_mol_per_L_of_etchant": {"ωB97M-V": 2.6, "PBE0-D3(BJ)": 1.2, "r²SCAN-D4": 3.0, "LC-ωPBE-D3(BJ)": 1.6, "CCSD(T)": 0.9, "ωB97M-V in C-PCM": -1.7}, "log10_of_the_dilute_rate_constant_from_the_separate_reactants_by_ωB97M-V_L_per_mol_s": 2.6}, {"celsius": 80, "barrier_by_ωB97M-V_kJ_per_mol": 66.5, "log10_of_the_rate_per_second_with_1_mol_per_L_of_etchant": {"ωB97M-V": 3.0, "PBE0-D3(BJ)": 1.9, "r²SCAN-D4": 3.4, "LC-ωPBE-D3(BJ)": 2.2, "CCSD(T)": 1.6, "ωB97M-V in C-PCM": -0.6}}], "net_reaction": {"about": "That bond's reaction with the neutral reagent, between separate molecules in the continuum with no explicit water, each at 1 mol/L but for water, which is pure. Against eight measured equilibria, ωB97M-V's net reactions are 28 kJ/mol (109%) too favourable for the four in which HF replaces a borate's OH, and 6 (47%) off on average for the rest. Against the NBS tables (Wagman et al., J. Phys. Chem. Ref. Data 11, Suppl. 2, 1982), ωB97M-V in SMD hydrates a lone HF 14 kJ/mol (43%) too weakly, and a water 4 kJ/mol (16%) too strongly, which by itself makes the side with HF too high.", "smiles": "F + F[Si](F)(F)O[SiH3] >> F[Si](F)(F)F + O[SiH3]", "free_energy_at_25_C_kJ_per_mol": {"ωB97M-V": -10.3, "PBE0-D3(BJ)": -9.0, "r²SCAN-D4": -14.7, "LC-ωPBE-D3(BJ)": -5.9, "CCSD(T)": -10.4, "ωB97M-V in C-PCM": -7.1}, "energy_without_thermal_terms_by_ωB97M-V_kJ_per_mol": -5.2}, "other_saddles_or_held_points": {"about": "These are the structures' own B3LYP-D4 energies, with no thermal terms, above the reactants' complex. None is on the paths above.", "list": [{"between": ["the products' complex", "an adduct"], "is_a_saddle": false, "energy_kJ_per_mol": 29.4, "changing_bonds_ang": ["Si–O 3.37"]}, {"between": ["intermediate 2", "an adduct"], "is_a_saddle": false, "energy_kJ_per_mol": 36.6, "changing_bonds_ang": ["Si–O 3.37"]}]}, "starts_in_the_search": 12995, "doubts": ["Some of these results are doubtful; see the notes after them."], "series": ["Si–OSiH₃, with OH or F on the centre, in which what changes is the number of F groups on the centre", "Si–OSiH₃, with F or OSiH₃ on the centre, in which what changes is the number of OSiH₃ groups on the centre", "SiF₃ bound to another Si through O, in which what changes is the group that leaves", "Si–OSiH₃, with F or CH₃ on the centre, in which what changes is the number of CH₃ groups on the centre", "SiF₃ bound to SiH₃ through a bridge, in which what changes is the bridge", "SiF₃–OSiH₃ with each etchant"], "structures_ang": {"the separate cluster": ["F -0.840 -1.371 2.127", "Si -1.008 -0.107 1.184", "F -0.867 1.173 2.108", "F -2.503 -0.129 0.655", "O 0.038 -0.112 0.014", "Si 1.081 0.096 -1.262", "H 1.416 1.532 -1.351", "H 0.395 -0.367 -2.486", "H 2.287 -0.714 -0.989"], "the reactants' complex": ["F -0.658 -1.595 -1.322", "Si -1.562 -0.301 -1.178", "F -2.273 -0.135 -2.591", "F -2.733 -0.618 -0.159", "O -0.755 1.015 -0.851", "Si 0.195 1.990 0.108", "F -0.349 -0.763 1.434", "O 1.896 -1.700 1.086", "H 0.388 3.242 -0.654", "H -0.509 2.261 1.377", "H 1.494 1.326 0.339", "H 0.556 -1.152 1.287", "H 2.437 -1.069 0.583", "H 1.873 -2.504 0.541"], "saddle 1": ["F 1.091 -0.176 1.936", "Si 1.214 -1.100 0.636", "F 0.670 -2.594 0.805", "F 2.799 -1.434 0.772", "O 1.187 -0.420 -0.815", "Si 0.208 0.191 -2.010", "F -0.899 -0.736 0.612", "O -1.804 1.308 1.330", "H 1.106 0.581 -3.118", "H -0.743 -0.848 -2.463", "H -0.520 1.377 -1.505", "H -1.317 0.256 0.971", "H -1.403 1.595 2.170", "H -1.590 2.000 0.677"], "intermediate 1": ["F 0.471 -1.584 -2.282", "Si 0.887 -1.103 -0.782", "F -0.212 -2.177 -0.117", "F 1.986 -0.002 -1.443", "O 0.072 0.182 -0.034", "Si 0.422 1.836 -0.135", "F 2.110 -1.865 -0.022", "O -1.890 -0.323 1.414", "H 0.323 2.295 -1.535", "H 1.752 2.117 0.440", "H -0.633 2.472 0.686", "H -2.601 -0.750 0.896", "H -1.642 -0.940 2.130", "H -1.045 -0.157 0.782"], "saddle 2": ["F -0.384 -0.039 2.553", "Si 0.765 0.298 1.441", "F 1.676 1.090 2.609", "F 0.714 1.741 0.610", "O -0.136 -0.371 0.156", "Si -0.578 -1.873 -0.333", "F 1.962 -0.810 1.280", "O -0.712 1.780 -1.662", "H 0.531 -2.547 -1.055", "H -0.972 -2.719 0.823", "H -1.733 -1.736 -1.253", "H -0.598 1.121 -2.379", "H -0.290 2.617 -1.950", "H -0.245 1.449 -0.839"], "intermediate 2": ["F 1.372 -1.817 -0.346", "Si 0.794 -1.214 1.035", "F 1.584 -0.037 1.824", "F 1.503 -2.386 1.955", "O 0.033 0.158 0.048", "Si 0.352 1.836 0.088", "F -0.699 -1.658 1.455", "O -1.629 -0.702 -1.613", "H -0.510 2.389 -0.974", "H 1.782 2.048 -0.206", "H -0.019 2.358 1.417", "H -1.378 -0.492 -2.529", "H -2.510 -0.311 -1.492", "H -0.673 -0.172 -0.662"], "held point 1": ["F -0.381 2.223 1.110", "Si 0.256 2.263 -0.325", "F -0.825 1.923 -1.413", "F 0.801 3.715 -0.591", "O -0.970 -0.814 0.277", "Si -0.987 -1.591 -1.179", "F 1.455 1.252 -0.420", "O 1.175 -1.103 1.891", "H -0.880 -3.064 -1.010", "H -2.281 -1.258 -1.818", "H 0.127 -1.139 -2.052", "H 1.765 -0.336 1.823", "H -0.188 -0.931 0.878", "H 0.932 -1.141 2.829"], "the products' complex": ["F -1.069 1.771 -2.601", "Si -0.513 1.760 -1.086", "F 0.055 3.303 -1.191", "F 0.928 1.172 -0.655", "O -0.214 -1.324 1.008", "Si 1.423 -1.611 1.258", "F -1.568 2.103 0.085", "O -1.065 -0.023 -1.038", "H 1.988 -1.754 -0.098", "H 1.587 -2.857 2.042", "H 2.042 -0.476 1.980", "H -0.808 -1.266 1.775", "H -1.991 -0.227 -1.256", "H -0.792 -0.571 -0.224"]}, "notes_on_the_results": {"doubts": ["For intermediate 2: a further imaginary mode of 126i cm⁻¹ remained, though it was pushed along that mode and relaxed again."]}, "run_times": ["search by a learned potential (OrbMol-v2) plus a model of solvation (14 atoms): 955 s on 16 vCPUs (AMD EPYC).", "convergence of saddles, with the descents to their ends, by B3LYP-D4 in C-PCM water, in PySCF, 5 runs (14 atoms): 259 to 540 s each on 4 vCPUs (AMD EPYC).", "relaxation of the lowest candidates by B3LYP-D4 in C-PCM water, in PySCF, 10 runs (2 to 14 atoms): 12 to 316 s each on 4 vCPUs (AMD EPYC, Intel Xeon).", "vibrations by B3LYP-D4 in C-PCM water, in PySCF, 7 runs (14 atoms): 131 to 294 s each on 16 vCPUs (AMD EPYC, Intel Xeon).", "def2-TZVPD single points in PySCF, in four functionals in SMD water, and in ωB97M-V also in C-PCM and a vacuum, 14 runs (2 to 14 atoms): 11 to 251 s each on 4 vCPUs (AMD EPYC, Intel Xeon).", "search by a learned potential (OrbMol-v2) plus a model of solvation, 5 runs (2 to 9 atoms): 11 to 243 s each on 4 vCPUs (AMD EPYC, Intel Xeon).", "vibrations by B3LYP-D4 in C-PCM water, in PySCF, 5 runs (2 to 9 atoms): 7 to 130 s each on 4 vCPUs (AMD EPYC)."]}